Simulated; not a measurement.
{"formula": "Sc2Rh5GaB2", "space_group": "P4/mbm", "property": "Seebeck coefficient against doping and temperature", "of": {"carriers": "holes"}, "method": {"name": "Boltzmann equation at a constant relaxation time, on r²SCAN's bands with spin–orbit coupling", "program": "The DFT code and BoltzTraP2 26.3.1", "known_error": "In our tests on six undoped semimetals at 300 K, it had the wrong sign in four, and missed the measured coefficients by 9 to 177 μV/K. In later tests with the DFT code on ScAs and WSi₂, whose bands overlap by over 1 eV, it had the right signs, and missed their small coefficients by up to 7 μV/K. Our only test on a doped crystal whose bands overlap by over 0.1 eV in r²SCAN was Cu₃SbSe₄, which is really a semiconductor, and there it missed measured coefficients by up to 340 μV/K. Our checks add no k-points between the lines that a note describes, so a value can occasionally be off by several times what they show, above all where many bands cross near an edge, as in a supercell."}, "notes": ["Each mass is that of one parabolic band with as many holes and the same conductivity or Seebeck coefficient. Those are of the holes alone, and count the undoped crystal's own among them.", "The values without an axis are for grains of all orientations side by side.", "While one sign of carrier conducts, the coefficient depends on how the relaxation time changes with energy, and not on its length. The second set of values has scattering in proportion to the density of states, which in doped crystals missed measurements by more, nearly always falling short, and sometimes had the wrong sign. Among undoped semimetals it had the measured sign in CoSi, NbP, NbAs, TaAs and ScAs, but on r²SCAN's bands not in Fe₂VAl.", "Doping only moves the Fermi level in the static crystal's bands, which is crude at 10²¹ per cm³. Phonon drag and polarons are left out, and whether the crystal can be so doped or so heated isn't calculated."], "caution": "Some of these results are doubtful; see the notes after them.", "values": {"net_doping_per_cm3": [1e+18, 1e+19, 1e+20, 1e+21], "seebeck_coefficient_microvolt_per_K": {"300 K": [24, 24, 24, 20], "600 K": [38, 38, 38, 32], "900 K": [40, 40, 40, 39]}, "seebeck_coefficient_with_scattering_by_density_of_states_microvolt_per_K": {"300 K": [-3, -3, -4, -5], "600 K": [-6, -6, -6, -9], "900 K": [-7, -7, -7, -8]}, "seebeck_coefficient_by_axis_microvolt_per_K": {"a": {"300 K": [38, 37, 37, 29], "600 K": [65, 65, 64, 51], "900 K": [80, 80, 79, 68]}, "c": {"300 K": [14, 14, 14, 12], "600 K": [19, 19, 19, 17], "900 K": [13, 13, 13, 15]}}, "conductivity_over_relaxation_time_1e18_per_ohm_m_s": {"300 K": [130, 130, 130, 150], "600 K": [130, 130, 130, 150], "900 K": [130, 130, 130, 140]}, "conductivity_over_relaxation_time_by_axis_1e18_per_ohm_m_s": {"a": {"300 K": [85, 85, 87, 110], "600 K": [81, 81, 83, 99], "900 K": [77, 77, 79, 93]}, "c": {"300 K": [230, 230, 230, 250], "600 K": [220, 220, 220, 240], "900 K": [220, 220, 220, 230]}}, "undoped_seebeck_coefficient_microvolt_per_K": {"300 K": 24, "600 K": 38, "900 K": 40}, "undoped_seebeck_coefficient_with_scattering_by_density_of_states_microvolt_per_K": {"300 K": -3, "600 K": -6, "900 K": -7}, "undoped_seebeck_coefficient_by_axis_microvolt_per_K": {"a": {"300 K": 38, "600 K": 65, "900 K": 80}, "c": {"300 K": 14, "600 K": 19, "900 K": 13}}, "undoped_conductivity_over_relaxation_time_1e18_per_ohm_m_s": {"300 K": 130, "600 K": 130, "900 K": 130}, "undoped_conductivity_over_relaxation_time_by_axis_1e18_per_ohm_m_s": {"a": {"300 K": 85, "600 K": 81, "900 K": 77}, "c": {"300 K": 230, "600 K": 220, "900 K": 220}}, "undoped_carriers_of_each_sign_per_cm3": {"300 K": 1.4e+21, "600 K": 1.5e+21, "900 K": 1.7e+21}, "fermi_level_below_the_valence_band_top_eV": {"300 K": [0.21, 0.21, 0.21, 0.26], "600 K": [0.2, 0.2, 0.2, 0.25], "900 K": [0.18, 0.18, 0.19, 0.23]}, "conductivity_mass_in_electron_masses": {"300 K": [0.56, 0.56, 0.57, 0.63], "600 K": [0.61, 0.61, 0.62, 0.68], "900 K": [0.7, 0.7, 0.71, 0.76]}, "seebeck_mass_in_electron_masses": {"300 K": [2.1, 2.1, 2.1, 2.2], "600 K": [2.1, 2.1, 2.1, 2.1], "900 K": [2.1, 2.1, 2.1, 2.0]}, "highest_power_factor_over_relaxation_time_1e10_W_per_m_K2_s": {"300 K": 7.7, "600 K": 19, "900 K": 21}, "doping_at_that_power_factor_per_cm3": {"300 K": 1e+17, "600 K": 1e+17, "900 K": 5e+20}, "seebeck_coefficient_at_that_power_factor_microvolt_per_K": {"300 K": 24, "600 K": 38, "900 K": 40}, "overlap_of_these_bands_eV": 0.44}, "structure": {"cell": {"a": 9.256, "c": 3.06}, "sites": [["Sc", "4g", 0.1746, 0.6746, 0], ["Rh", "2c", 0, 0.5, 0.5], ["Rh", "8j", 0.0711, 0.2164, 0.5], ["Ga", "2a", 0, 0, 0], ["B", "4g", 0.3753, 0.8753, 0]], "relaxed_in": "r²SCAN", "starting_structure": "a measured one from the Crystallography Open Database"}, "ground_state": {"method": "r²SCAN", "program": "dft", "energy_above_hull_meV_per_atom": 0, "magnetic_order": "none"}, "notes_on_the_results": {"notes": ["The undoped crystal's own electrons and holes change the coefficient by 10 μV/K or more up to 10²¹ per cm³ at 300 K, up to 10²¹ at 600 K and up to 10²¹ at 900 K, and the second set's often at heavier doping and lower temperature too. Those values hang on the overlap, and on giving electrons and holes the same relaxation time. r²SCAN can close a real gap.", "The bands have an overlap of 0.44 eV, against an overlap of 0.43 eV without spin–orbit coupling. A narrow gap or an overlap can change much with the method, and these results with it.", "Within 0.3 eV of their top, the valence bands have maxima at a point near k = (0, 0, 0.3) (2 valleys), at a point near k = (0.5, 0.5, 0.39) (2 valleys, shared by 2 bands, 0.02 eV lower), at a point near k = (0, 0, 0.32) (2 valleys, 0.06 eV lower) and at a point near k = (0.29, 0.29, 0.37) (8 valleys, 0.20 eV lower). Here k is in the reciprocal axes of the conventional cell. Valleys with a barrier of under 15 meV between them count as one. Where two bands cross, the interpolation can make the crossing look like a valley.", "The sums count the calculated bands' states within 1.2 eV of the band edges, with BoltzTraP2's limit on the Fermi function's argument (fd._FD_XMAX) set to 60. For the second set, our script finds the mean squared velocity at each energy in bins of 0.005 meV, on up to eight randomly shifted k-meshes.", "BoltzTraP2 interpolated the bands from 1,928 k-points that symmetry leaves distinct, and misses further points near the edges by about 3 meV. The crystal's lattice planes lie up to 9.3 Å apart, so each k-point near a band edge was put on a line of 12 across the zone, at right angles to those planes. As a check, the sums were repeated with lines of half as many, and on a coarser mesh of the interpolated bands, each time with other random shifts. That changes the given tables of Seebeck coefficients and conductivities by 2% or less, with a coefficient's size taken as at least 86 μV/K and at most 500.", "If the real crystal has a gap, even HSE06 may leave it too narrow or closed, since the structure was relaxed without one, which can move the bonds that set it.", "The undoped values hang on the overlap, and the coefficient above all on the assumption that electrons and holes have the same relaxation time. At 300, 600 and 900 K the two sets disagree even in its sign, so the bands alone don't settle it.", "The highest power factor is sought among the dopings of 10¹⁷ to 10²¹ per cm³ that give the coefficient the carriers' own sign, and leave the Fermi level within 0.5 eV of the overlap. At 300 and 600 K it is still rising at one of those limits. At 300, 600 and 900 K its coefficient is under 100 μV/K in size, so the carriers' own conduction of heat would leave a poor thermoelectric."]}, "run_times": {"this_property": ["r²SCAN+SOC single point with band energies, 6 runs (20 atoms, 224 k-points): from 37 s (bands at 27 k-points) to 1.8 min (bands at 123 k-points) on 16 vCPUs (AMD EPYC), summing to 7.9 min.", "r²SCAN+SOC single point with band energies, 9 runs (20 atoms, 224 k-points): from 2.6 min (bands at 147 k-points) to 8.0 min (bands at 146 k-points) on 16 vCPUs (Intel Xeon), summing to 40 min.", "BoltzTraP2, band interpolation and Boltzmann transport, 3 runs (20 atoms, 23 bands): from 59 s (1,529 irreducible k-points) to 99 s (1,928 irreducible k-points) on 4 vCPUs, summing to 3.6 min.", "BoltzTraP2, band interpolation and search for valleys (20 atoms, 23 bands, 616 irreducible k-points): 10 s on 4 vCPUs (Intel Xeon).", "Together these used 13 vCPU-hours."]}}